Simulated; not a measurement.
{"formula": "NaCu2NbS4", "space_group": "Ama2", "property": "effective masses", "method": {"name": "r²SCAN without spin–orbit coupling or phonons, as the bare bands' conductivity masses, averaged over each edge's carriers at 300 K", "program": "The DFT code and BoltzTraP2 26.3.1", "known_error": "In our tests against HSE06 with spin–orbit coupling, r²SCAN's mean masses were 8% off for the electrons of 12 semiconductors and 13% off for the holes of nine, which were mostly too light."}, "notes": ["A carrier's mass is the harmonic mean over directions.", "The distance to the next band is the least at one k-point, among the states within 0.1 eV of the edge.", "Coordinates of k are in the reciprocal axes of the conventional cell.", "The remaining notes are on the crystal's structure and ground state.", "r²SCAN puts Cu's and Ag's filled d levels too high, so such a compound's gap is typically 0.6 to 1.1 eV too narrow, and can close."], "caution": "The crystal's structure or ground state is in some doubt; see the notes after the results.", "structure": {"cell": {"a": 7.528, "b": 18.346, "c": 5.541}, "sites": [["Na", "4b", 0.25, 0.1707, 0], ["Cu", "4a", 0, 0, 0.0819], ["Cu", "4b", 0.25, 0.3971, 0.0678], ["Nb", "4b", 0.25, 0.3895, 0.5658], ["S", "4b", 0.25, 0.2934, 0.3071], ["S", "4b", 0.25, 0.4958, 0.3329], ["S", "8c", 0.0046, 0.3961, 0.8148]], "relaxed_in": "r²SCAN", "starting_structure": "a measured one from the Crystallography Open Database"}, "values": {"electron_mass_mₑ": 1.9, "electron_masses_by_direction_mₑ": {"along a": 0.94, "along c": 2.0, "along b": 48}, "electron_density_of_states_mass_mₑ": 3.4, "effective_density_of_conduction_states_at_300_K_per_cm3": 1.5e+20, "conduction_bottom_at": "near k = (0, 0, 0.49)", "distance_to_the_next_conduction_band_eV": 0.0, "hole_mass_mₑ": 2.0, "hole_masses_by_direction_mₑ": {"along a": 0.86, "along c": 4.2, "along b": 8.1}, "hole_density_of_states_mass_mₑ": 3.4, "effective_density_of_valence_states_at_300_K_per_cm3": 1.6e+20, "valence_top_at": "zone-boundary point k = (0, 1, 0)", "distance_to_the_next_valence_band_eV": 0.0}, "ground_state": {"method": "r²SCAN", "program": "dft", "energy_above_hull_meV_per_atom": 24, "magnetic_order": "none"}, "notes_on_the_results": {"notes": ["The remaining notes are on the crystal's structure and ground state.", "The crystal's relaxation moved far from the starting structure."]}, "run_times": {"this_property": ["r²SCAN single point with band energies, 5 runs (16 atoms, 24 k-points): from 12 s (bands at 34 k-points) to 53 s (bands at 320 k-points) on 16 vCPUs (AMD EPYC), summing to 2.9 min.", "r²SCAN single point with band energies (16 atoms, 24 k-points, bands at 1 k-point): 18 s on 4 vCPUs (AMD EPYC).", "BoltzTraP2, band interpolation and Boltzmann transport (16 atoms, 9 bands, 454 irreducible k-points): 4 s on 4 vCPUs (Intel Xeon).", "Together these used 47 vCPU-minutes."]}}